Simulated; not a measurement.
{"formula": "RaGa(BO3)F2", "space_group": "P6_3/m", "property": "band gap", "method": {"name": "HSE06, without phonons or spin–orbit coupling, but for the values that name the coupling", "program": "dft"}, "notes": ["The change that spin–orbit coupling makes to the gap is from HSE06 made self-consistent with it.", "The remaining notes are on the crystal's structure and ground state.", "Nearly all the compounds of Ra from which the hull is built are copies of like elements' compounds, so a missing competing phase is likelier than usual."], "structure": {"cell": {"a": 4.947, "c": 9.881}, "sites": [["Ra", "2b", 0, 0, 0], ["Ga", "2c", "1/3", "2/3", 0.25], ["B", "2d", "2/3", "1/3", 0.25], ["O", "6h", 0.3815, 0.0637, 0.25], ["F", "4f", "1/3", "2/3", 0.0513]], "relaxed_in": "r²SCAN", "starting_structure": "a guess, made by putting other elements into another crystal's structure, with its cell estimated from like compounds, by learned potentials and a fit to DFT's volumes"}, "values": {"band_gap_eV": 6.86, "gap_type": "indirect", "valence_top_at": "H", "conduction_bottom_at": "Γ", "least_direct_gap_eV": 7.22, "least_direct_gap_at": "Γ", "band_gap_with_spin_orbit_eV": 6.85, "least_direct_gap_with_spin_orbit_eV": 7.14}, "ground_state": {"method": "r²SCAN", "program": "dft", "energy_above_hull_meV_per_atom": 0, "band_gap_eV": 5.7, "band_gap_with_spin_orbit_eV": 5.69, "magnetic_order": "none"}, "notes_on_the_results": {"on_the_method": {"known_error": "In our tests on 19 crystals other than halides to which it gave over 6 eV, HSE06 missed the measured gap, mostly an edge of absorption, by 0.65 eV on average, and was usually too narrow."}}, "run_times": {"this_property": ["HSE06 single point with band energies, 2 runs (16 atoms, 32 k-points): 11 s (bands at 2 k-points) and 19 s (bands at 1 k-point) on 16 vCPUs (Intel Xeon).", "HSE06+SOC single point with band energies (16 atoms, 32 k-points, bands at 1 k-point): 7.2 min on 32 vCPUs (Intel Xeon).", "Together these used 4.0 vCPU-hours."]}}